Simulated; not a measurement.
{"formula": "K", "space_group": "Im-3m", "property": "relaxed structure and ground state", "method": {"name": "r²SCAN+D3", "program": "dft", "in_general": "The crystal is relaxed with density functional theory in a plane-wave PAW code, using r²SCAN+D3, with spin. That is r²SCAN, a meta-GGA functional, with the D3(BJ) correction for dispersion forces. DFT starts from a learned potential's guess (PET-MAD or PET-OMat) where that lies near the starting structure, and from the starting structure too where the guess goes far. A few collinear magnetic orders are tried wherever a moment survives, and the relaxation keeps the starting symmetry unless such an order lowers it. All this is at 0 K, for perfectly ordered crystals, without zero-point energy, spin–orbit coupling or a Hubbard U. D3 adds an attraction between pairs of atoms, whose strength goes by their elements and their numbers of neighbours. It is used with Becke–Johnson damping and without its three-body term. D4 has one, but its pair terms differ too, since they depend on charges and have other fitted numbers. In the binding between layers, chains or molecules, that difference outweighed the triples in about half of 38 crystals that we compared. For some elements the pairs' strength can change abruptly with the number of neighbours, which put steps of up to 75 meV per atom in the energies of their measured crystals as we scaled the cells. Such steps turned up with Cr, Mn, Fe, Co, Ni, Ge, Mo, Tc, Ru, Pd, In, Sn, W, Re, Tl and Pb, though seldom with some of them."}, "structure": {"cell": {"a": 5.292}, "sites": [["K", "2a", 0, 0, 0]], "relaxed_in": "r²SCAN+D3", "starting_structure": "a measured one from the Crystallography Open Database", "before_relaxation": {"space_group": "Im-3m", "cell": {"a": 5.247}, "sites": [["K", "2a", 0, 0, 0]]}}, "values": {"volume_Å3_per_atom": 74.11, "density_g_per_cm3": 0.88, "formation_energy_eV_per_atom": 0.0, "band_gap_eV": 0.0, "magnetic_order": "none"}, "measured": ["Measured at 78 K: a = 5.247 Å (Barrett, Acta Crystallographica, 1956; COD 9011007). The relaxed volume is 2.6% larger."], "notes_on_the_results": {"notes": ["Relaxed K: space group Im-3m, 1 atom in the primitive cell, 74.11 Å³ per atom, 0.88 g/cm³", "Neighbours: K has 8 K at 4.58 Å [cube].", "Formation energy: 0.000 eV per atom, from bcc K (space group Im-3m).", "Magnetism: no moments survive from a start with parallel spins. The first, coarse run had moments, which died in the relaxation.", "Band gap (r²SCAN+D3): none, so it is a metal. The density of states at the Fermi level, averaged over about 0.1 eV, is 0.71 per eV per atom."]}, "run_times": {"this_calculation": ["r²SCAN+D3 single point (1 atom, 5×5×5 k-mesh, spin-polarised): 3 s on 4 vCPUs (AMD EPYC).", "r²SCAN+D3 relaxation, 3 runs (1 atom): from 4 s (15×15×15 k-mesh, 2 steps) to 9 s (11×11×11 k-mesh, spin-polarised, 4 steps) on 4 vCPUs (AMD EPYC), summing to 18 s.", "r²SCAN+D3 single point with band energies (1 atom, 9×9×9 k-mesh, bands at 107 k-points): 3 s on 4 vCPUs (AMD EPYC).", "s-dftd3, D3 dispersion energies at several volumes (1 atom): 1 s on 4 vCPUs (Intel Xeon).", "Together these used 1.7 vCPU-minutes."]}}